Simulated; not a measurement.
{"formula": "Sc5Sb3", "space_group": "Pnma", "property": "relaxed structure and formation energy", "method": {"name": "r²SCAN", "program": "dft", "known_error": "On compounds other than oxides and halides in our tests, it missed measured formation enthalpies by 0.06 eV per atom and volumes by 1.6% on average. Its competing phases and elements may have used one too. Put on one zero, their energies agreed within 0.13 meV per atom in nine of ten, but about one magnetic run in fifty ended in another state."}, "notes": ["A learned potential took the relaxation's first steps, and DFT finished it. No distortion of lower symmetry was looked for, except any that an order of spins or orbitals brings, so the crystal may be unstable against one.", "The hull is built from a list of measured and predicted phases of these elements, in the same method. Most of those were relaxed by a learned potential and then loosely by DFT, which in a few left the potential's cell as it was.", "In our tests the cohesive energies of 22 transition metals missed by 0.4 eV per atom on average, and a compound carries its elements' errors in proportion.", "The states at the Fermi level are averaged over about 0.1 eV.", "A label such as Sc1 counts that element's sites, in the structure's order."], "caution": "Some of these results are doubtful; see the notes after them.", "values": {"formation_energy_eV_per_atom": -0.974, "energy_above_hull_meV_per_atom": 0, "cohesive_energy_eV_per_atom": 4.45, "band_gap_eV": 0.0, "states_at_fermi_level_per_eV_per_atom": 0.61, "unenhanced_sommerfeld_coefficient_mJ_per_K2_per_mol_of_atoms": 1.43, "density_g_per_cm3": 5.26, "volume_Å3_per_atom": 23.3, "magnetic_order": "antiferromagnetic", "kind_of_order_is_decided_in_this_method": false, "net_moment_μB_per_formula_unit": 0.0, "formation_energy_with_spin_orbit_eV_per_atom": -0.971, "band_gap_with_spin_orbit_eV": 0.0, "states_at_fermi_level_with_spin_orbit_per_eV_per_atom": 0.79, "dimensions_of_bonding": 3, "is_polar": false, "nearest_neighbours_Å": {"Sc–Sb": 2.85}, "neighbours": {"Sc1": "5 Sb (1 at 2.94, 2 at 2.97 and 2 at 2.98 Å) and 7 Sc at 3.10 to 3.54 Å", "Sc2": "6 Sb at 2.90 to 3.27 Å and 7 Sc at 3.27 to 3.76 Å", "Sc3": "5 Sb (1 at 2.85, 2 at 3.02 and 2 at 3.10 Å) and 5 Sc (2 at 3.18, 1 at 3.44 and 2 at 3.54 Å)", "Sc4": "5 Sb at 2.86 to 3.29 Å and 8 Sc at 3.10 to 3.76 Å", "Sb1": "8 Sc at 2.85 to 3.27 Å [triangular dodecahedron]", "Sb2": "9 Sc at 2.97 to 3.29 Å"}, "lowest_mixture_of_other_formulas": [{"formula": "Sc2Sb", "space_group": "P4/nmm", "share_of_atoms": 0.75, "formation_energy_eV_per_atom": -0.899, "structure_is_from": "the Materials Project"}, {"formula": "ScSb", "space_group": "Fm-3m", "share_of_atoms": 0.25, "formation_energy_eV_per_atom": -1.121, "structure_is_from": "the Materials Project"}], "energy_above_that_mixture_meV_per_atom": -19}, "measured": ["The measured enthalpy of formation is −0.989 ± 0.029 eV per atom, at 298 K, by direct synthesis calorimetry, taken here to be of the form with space group Pnma (Meschel and Nash, Journal of Alloys and Compounds, 2020).", "A measured enthalpy of formation is usually for about 298 K, and from the elements in their standard states. It includes zero-point motion and the heat that the compound and its elements take up from 0 K, which a calculated formation energy leaves out.", "Measured: formation enthalpy -763 kJ/mol (give or take 0.029, at 298 K, by direct synthesis calorimetry).", "Measured: formation enthalpy -763.2 kJ/mol (powder, 298 K, high-temperature direct synthesis calorimetry)."], "structure": {"cell": {"a": 11.15, "b": 8.739, "c": 7.652}, "sites": [["Sc", "4c", 0.0056, 0.25, 0.026], ["Sc", "4c", 0.2306, 0.25, 0.324], ["Sc", "4c", 0.2874, 0.25, 0.8434], ["Sc", "8d", 0.0667, 0.0598, 0.6951], ["Sb", "4c", 0.477, 0.25, 0.0922], ["Sb", "8d", 0.1744, 0.5102, 0.0645]], "relaxed_in": "r²SCAN", "before_relaxation": {"source": "a calculated one from the Materials Project", "space_group": "Pnma", "cell": {"a": 11.168, "b": 8.756, "c": 7.665}, "sites": [["Sc", "4c", 0.0054, 0.25, 0.026], ["Sc", "4c", 0.2299, 0.25, 0.3248], ["Sc", "4c", 0.2871, 0.25, 0.8429], ["Sc", "8d", 0.0665, 0.0601, 0.6949], ["Sb", "4c", 0.4761, 0.25, 0.0923], ["Sb", "8d", 0.1741, 0.51, 0.0648]]}}, "notes_on_the_results": {"notes": ["The values with spin–orbit coupling rest on a further run, with no atom moved and the spins started along c. All the others leave it out. The coupling's change in the states at the Fermi level is so large that it may come from a sharp peak in the density of states, and is then unreliable.", "The formation energy is relative to hcp Sc (ferromagnetic in r²SCAN, unlike the real metal; the moments lower it by about 40 meV per atom) and rhombohedral Sb.", "Learned potentials relaxed some other structures of this formula and put them higher, and DFT didn't calculate them, so one may still be lower. The nearest is in space group P6_3/mcm, and is estimated to lie about 20 meV per atom higher.", "The relaxed crystal is itself among the listed phases, one from the Materials Project, and the Materials Project or the COD lists a sample in its space group.", "The magnetic order is undecided, since the lowest states are too close to rank with confidence. DFT often gives a metal weak moments that the real one lacks, so this one's may not be real.", "The moments vanish in a run with spin–orbit coupling, so the magnetic order that is given may exist only without it."]}, "run_times": {"relaxation_and_ground_state": ["The learned potential PET-MAD, first guess at the structure, which DFT may not use (32 atoms): 11 s on 4 vCPUs (Intel Xeon).", "r²SCAN single point, 59 runs: from 20 s (32 atoms, 72 k-points, light settings) to 8.9 min (64 atoms, 36 k-points, spin-polarised, light settings) on 16 vCPUs (AMD EPYC), summing to 3.1 h.", "r²SCAN relaxation (32 atoms, 72 k-points, spin-polarised, 4 steps): 2.9 min on 16 vCPUs (AMD EPYC).", "r²SCAN single point (32 atoms, 72 k-points, spin-polarised, light settings): 9.6 min on 16 vCPUs (AMD EPYC).", "r²SCAN single point with band energies (64 atoms, 72 k-points, bands at 72 k-points, spin-polarised): 7.5 min on 16 vCPUs (AMD EPYC).", "r²SCAN single point with density of states (64 atoms, 3×3×3 k-mesh, 6×6×6 k-mesh for the density of states, spin-polarised): 5.6 min on 16 vCPUs (AMD EPYC).", "r²SCAN+SOC single point with density of states (64 atoms, 3×3×3 k-mesh, 6×6×6 k-mesh for the density of states): 3.8 h on 32 vCPUs (AMD EPYC).", "Together these used 177 vCPU-hours."]}}